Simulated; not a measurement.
{"formula": "Mo5Si3", "space_group": "I4/mcm", "property": "relaxed structure and formation energy", "method": {"name": "r²SCAN", "program": "dft", "known_error": "On alloys and other crystals with few anions or none in our tests, it missed measured formation enthalpies by 0.05 eV per atom and volumes by 1.5% on average."}, "notes": ["A learned potential took the relaxation's first steps, and DFT finished it. No distortion of lower symmetry was looked for, except any that an order of spins or orbitals brings, so the crystal may be unstable against one.", "The hull is built from a list of measured and predicted phases of these elements, in the same method. Most of those were relaxed by a learned potential and then loosely by DFT, which in a few left the potential's cell as it was.", "In our tests the cohesive energies of 22 transition metals missed by 0.4 eV per atom on average, and a compound carries its elements' errors in proportion.", "The states at the Fermi level are averaged over about 0.1 eV.", "A label such as Mo1 counts that element's sites, in the structure's order.", "The formation energy is relative to bcc Mo and diamond Si."], "values": {"formation_energy_eV_per_atom": -0.399, "energy_above_hull_meV_per_atom": 0, "cohesive_energy_eV_per_atom": 5.67, "band_gap_eV": 0.0, "states_at_fermi_level_per_eV_per_atom": 0.5, "unenhanced_sommerfeld_coefficient_mJ_per_K2_per_mol_of_atoms": 1.17, "density_g_per_cm3": 8.24, "volume_Å3_per_atom": 14.22, "magnetic_order": "none", "dimensions_of_bonding": 3, "is_polar": false, "nearest_neighbours_Å": {"Mo–Mo": 2.45, "Si–Si": 2.45, "Mo–Si": 2.53}, "neighbours": {"Mo1": "10 Mo (2 at 2.45 and 8 at 3.02 Å) and 4 Si at 2.59 Å", "Mo2": "6 Si at 2.53 to 2.80 Å and 9 Mo at 2.71 to 3.23 Å", "Si1": "2 Si at 2.45 Å and 8 Mo at 2.59 Å", "Si2": "10 Mo at 2.53 to 2.80 Å"}, "lowest_mixture_of_other_formulas": [{"formula": "Mo3Si", "space_group": "Pm-3n", "share_of_atoms": 0.7, "formation_energy_eV_per_atom": -0.329, "structure_is_from": "the Materials Project"}, {"formula": "MoSi2", "space_group": "I4/mmm", "share_of_atoms": 0.3, "formation_energy_eV_per_atom": -0.471, "structure_is_from": "the Materials Project"}], "energy_above_that_mixture_meV_per_atom": -27}, "measured": ["Measured at an unlisted temperature: a = 9.620 Å and c = 4.900 Å (Acta Chemica Scandinavica 9, 1107, 1955; COD 1537674). The relaxed volume is 0.3% larger. In the measured cell, the relaxed fractional coordinates put every atom within 0.04 Å of its measured place.", "The measured enthalpy of formation is −0.407 eV per atom, at 298 K, by combustion calorimetry, taken here to be of the form with space group I4/mcm (quoted by Czerny et al., Advanced Engineering Materials, 2024).", "The measured bulk modulus is 242 GPa (quoted by Tao et al., arXiv:1111.0792, 2011).", "The measured isotropic shear modulus is 126 GPa (quoted by Tao et al., arXiv:1111.0792, 2011).", "The measured isotropic Young's modulus is 323 GPa (quoted by Tao et al., arXiv:1111.0792, 2011).", "The measured isotropic Poisson's ratio is 0.278 (quoted by Tao et al., arXiv:1111.0792, 2011).", "The measured melting point is 2453 K (quoted by Misra et al., Scripta Materialia, 1999).", "The measured elastic constants are C₁₁ = 446 GPa, C₁₂ = 174 GPa, C₁₃ = 140 GPa, C₃₃ = 390 GPa, C₄₄ = 110 GPa and C₆₆ = 140 GPa (quoted by Tao et al., arXiv:1111.0792, 2011).", "A measured enthalpy of formation is usually for about 298 K, and from the elements in their standard states. It includes zero-point motion and the heat that the compound and its elements take up from 0 K, which a calculated formation energy leaves out.", "Measured: band gap 0 eV (metallic, no gap).", "Measured: density 8.12 g/cm³ (D8m).", "Measured: density 8.24 g/cm³ (tetragonal).", "Measured: formation enthalpy -314.4 kJ/mol (298 K, combustion calorimetry).", "Measured: formation enthalpy -285 kJ/mol (298 K).", "Measured: formation enthalpy -314.4 kJ/mol, or -0.4073 eV/atom (298 K, combustion calorimetry).", "Measured: volume 14.17 Å³/atom (diffraction)."], "structure": {"cell": {"a": 9.644, "c": 4.891}, "sites": [["Mo", "4b", 0, 0.5, 0.25], ["Mo", "16k", 0.077, 0.224, 0], ["Si", "4a", 0, 0, 0.25], ["Si", "8h", 0.1672, 0.6672, 0]], "relaxed_in": "r²SCAN", "before_relaxation": {"source": "a measured one from the Crystallography Open Database", "space_group": "I4/mcm", "cell": {"a": 9.62, "c": 4.9}, "sites": [["Mo", "4b", 0, 0.5, 0.25], ["Mo", "16k", 0.074, 0.223, 0], ["Si", "4a", 0, 0, 0.25], ["Si", "8h", 0.17, 0.67, 0]]}}, "notes_on_the_results": {"notes": ["Learned potentials relaxed some other structures of this formula and put them higher, and DFT didn't calculate them. The nearest is in space group P6_3/mcm, and is estimated to lie about 95 meV per atom higher.", "The relaxed crystal is itself among the listed phases, one from the Materials Project, and the Materials Project or the COD lists a sample in its space group.", "No lower state came from starting with parallel or opposed spins."]}, "run_times": {"relaxation_and_ground_state": ["The learned potential PET-MAD, first guess at the structure, which DFT may not use (16 atoms): 11 s on 4 vCPUs (AMD EPYC).", "r²SCAN single point, 7 runs (16 atoms): from 10 s (160 k-points, light settings) to 49 s (160 k-points, spin-polarised, light settings) on 4 vCPUs, summing to 3.4 min.", "r²SCAN single point (16 atoms, 160 k-points, spin-polarised, light settings): 6 s on one H100 GPU.", "r²SCAN single point, 3 runs (spin-polarised, light settings): from 25 s (32 atoms, 80 k-points) to 32 s (16 atoms, 160 k-points) on 16 vCPUs (AMD EPYC), summing to 85 s.", "r²SCAN relaxation (16 atoms, 160 k-points, 5 steps): 77 s on 4 vCPUs (Intel Xeon Platinum 8488C).", "r²SCAN single point with band energies (16 atoms, 192 k-points, bands at 129 k-points): 46 s on 4 vCPUs (Intel Xeon Platinum 8488C).", "Together these used 45 vCPU-minutes and 6 s of an H100."]}}